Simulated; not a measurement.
{"formula": "K2ErBiSe4", "space_group": "P2/m", "property": "Bader charges", "method": {"name": "r²SCAN+rVV10, with Bader's analysis of the density", "program": "our DFT code", "known_error": "In our tests on ten compounds of lanthanides with 4f in the core, our DFT code's charge on the lanthanide was 0.03 to 0.08 e higher than VASP's, and no other element's differed by more."}, "notes": ["Sites are numbered by element in the order of the structure's list, and are given only where an element's atoms differ by 0.05 e or more.", "A Bader charge is not an oxidation state: in a salt it's usually smaller, and in an alloy it also counts how the atoms share the space.", "Our own script averages the atoms' charges, and gives any maximum of the density on a bond between two like atoms of a non-metal or metalloid to those atoms.", "The values leave out spin–orbit coupling.", "The remaining notes are on the crystal's structure and ground state.", "Er is calculated as trivalent, with its 4f electrons held in the core, so their moment and levels are left out. Its PAW file is pslibrary's, regenerated with an added f projector that was set by agreement with VASP.", "Without spin–orbit coupling, the gap in r²SCAN+rVV10 of a compound of Pb, Bi or Po can be far wider than the real one, as it is in PbTe and Bi₂Te₃.", "With spin–orbit coupling a gap in r²SCAN+rVV10 is usually too narrow, so it needn't be nearer the real one than the gap without.", "The ground state's values with spin–orbit coupling are our DFT code's without it, plus the changes that VASP finds in r²SCAN, since our DFT code can't add it with our PAW files that hold 4f electrons in the core."], "caution": "The crystal's structure or ground state is in some doubt; see the notes after the results.", "values": {"mean_charges_e": {"K": 0.8, "Er": 1.91, "Bi": 1.21, "Se": -1.18}, "charges_of_unlike_sites_e": {"Se1": -1.24, "Se2": -1.12}, "mean_basin_volumes_Å3": {"K": 21.3, "Er": 15.9, "Bi": 23.5, "Se": 37.4}}, "structure": {"cell": {"a": 7.31, "b": 4.189, "c": 7.933, "beta": 107.6}, "sites": [["K", "1a", 0, 0, 0], ["K", "1e", 0.5, 0.5, 0], ["Er", "1f", 0, 0.5, 0.5], ["Bi", "1g", 0.5, 0, 0.5], ["Se", "2m", 0.2275, 0, 0.7074], ["Se", "2n", 0.2534, 0.5, 0.2876]], "relaxed_in": "r²SCAN+rVV10", "starting_structure": "a calculated one from the Alexandria database"}, "ground_state": {"method": "r²SCAN+rVV10", "program": "our DFT code", "energy_above_hull_meV_per_atom": 2, "magnetic_order_without_4f_moments": "none"}, "notes_on_the_results": {"notes": ["The remaining notes are on the crystal's structure and ground state.", "The ground state's band edges weren't searched for again with spin–orbit coupling, so its gap with that may be too wide."]}, "run_times": {"this_property": ["Our DFT code, r²SCAN+rVV10 single point with Bader charges (8 atoms, 168 k-points): 60 s on 4 vCPUs (Intel Xeon)."]}}